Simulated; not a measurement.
{"material": "amorphous Si₀.₈Sc₀.₂O₁.₆₃N₀.₁₈ on monolayer WSe₂", "family": "amorphous insulators on monolayer channels", "design": {"channel": "WSe2", "host": "Si", "guest": "Sc", "share": 0.2, "nitrogen": 0.1}, "what": "one periodic stack of amorphous Si₀.₈Sc₀.₂O₁.₆₃N₀.₁₈ and monolayer WSe₂, with two interfaces", "formula": "Sc10W12H8N10O84Se24Si40", "method": "A stack is periodic, with one perfect trigonal prismatic sheet of 12 formula units between the two faces of a film of the insulator. The film was melted and quenched alone by the learned potential PET-MAD, with every mass set to 25 u, and four hydrogens on each face, which extra anions balance (two H₂O in an oxide). Restraints kept it within 21 Å, the anions apart, and each hydrogen on an anion near its face. That potential, with D3's dispersion, laid the sheet on the film and set the stack's height. Then r²SCAN+rVV10 relaxed its atoms for up to about eight steps at Γ, and r²SCAN at one other k-point lined up the sheet and the film's middle by the potentials at their atoms. The insulator's edges are medians over 6 cells of the glass alone, which PET-MAD quenched and r²SCAN relaxed. They are from PBE0 with 1/ε∞ of exact exchange, in one snapshot of PET-MAD's zero-point and 300 K vibrations. The sheet is cut from the 2H crystal, as r²SCAN+rVV10 relaxes that. Its edges are the free sheet's in HSE06, each moved as spin–orbit coupling moves r²SCAN's. The code is our DFT code, but for the crystal, the spin–orbit shifts and the glass's ε∞, which are VASP's.", "check_against_measurements": {"summary": "This method failed its check, against 20 barriers for holes by photoemission on MoS₂ and WS₂ of one or more layers. A change of insulator was 1.31 eV off (root mean square), where 0.5 was allowed and predicting no change gives 1.28. The values were 1.0 eV off, and the worst, one each of TiO₂ and ZnO, 2.5 eV. Three changes of channel on silica were 0.95 eV off, against 0.57. Six conduction edges by internal photoemission were from 0.4 eV too low to 1.4 eV too high. These figures are from before hydrogen was tethered to the anions in the melt. The channel's gap, which the barrier for electrons subtracts, is unchecked, as are the density, the permittivity and the bonds.", "properties": {}}, "caveats": ["The barriers rest on the dipoles of the film's faces, which the potential and the assumed amount of hydrogen set, and the standard errors leave that out. The potential feels no long-range field, and nothing keeps a film unpolarised. So a stack's barriers are for the film's middle, between faces whose own can differ by 2 eV. An insulator that is grown on a sheet may meet it quite differently, and its screening of the sheet's gap isn't included.", "A stack has a gap if r²SCAN gives it over 0.3 eV at its one k-point. The others are averaged in, and the mean is unsound if they are the majority.", "By our own rule, a cell is partly crystallised if its cations' strongest Bragg peak is over half a perfect crystal's. Glassy ones have 0.15 to 0.4 of it, and some lie between.", "The hybrid's gaps of these glasses can miss those of real films by about 2 eV either way. Silica's is 9.9 eV against a measured 8.9 (Afanas'ev and Stesmans, 2000).", "The quick quench leaves defects in some films, such as molecules of water, or silicon with under four anions."], "against_photoemission": "This very pair wasn't compared. In the check's SiO₂ on multilayer WSe₂, the insulator's conduction edge over the channel's valence edge is 0.41 eV below one group's measured value. Nitrogen moves the valence edge, and this design may miss by another amount.", "this_stack": {"electron_barrier_ev": 1.43, "hole_barrier_ev": 4.222, "r2scan_gap_at_one_k_point_ev": 2.171}, "mean_of_all_stacks": {"electron_barrier_ev": 1.997, "hole_barrier_ev": 3.656, "percent_with_a_gap": 100.0}, "partly_crystallised": false, "strongest_bragg_peak_of_the_cations": 0.183, "closest_pair_across_without_hydrogen": {"atoms": "Se–O", "angstrom": 3.04}, "hydrogens_on_no_anion": 0, "quench_ps": 14.4, "structure_from_learned_potential": {"lattice_angstrom": [[11.424, 0.0, 0.0], [-5.712, 9.894, 0.0], [0.0, 0.0, 28.775]], "sites_fractional": [["W", 0.1545, 0.6712, 0.0563], ["Se", 0.8211, 0.3365, 0.9982], ["Se", 0.8204, 0.3368, 0.1132], ["W", 0.3206, 0.0028, 0.0559], ["Se", 0.9882, 0.6706, 0.998], ["Se", 0.9864, 0.6695, 0.1138], ["W", 0.1545, 0.1693, 0.0563], ["Se", 0.8216, 0.8373, 0.9979], ["Se", 0.8201, 0.8356, 0.1138], ["W", 0.3209, 0.5039, 0.056], ["Se", 0.9857, 0.1676, 0.9996], ["Se", 0.9872, 0.1699, 0.1138], ["W", 0.4871, 0.8367, 0.0559], ["Se", 0.1541, 0.5046, 0.9989], ["Se", 0.1543, 0.5036, 0.1139], ["W", 0.4869, 0.3367, 0.0556], ["Se", 0.1544, 0.0033, 0.9982], ["Se", 0.1543, 0.0032, 0.1139], ["W", 0.6542, 0.6712, 0.0553], ["Se", 0.3199, 0.3363, 0.9983], ["Se", 0.3209, 0.337, 0.1136], ["W", 0.8188, 0.0012, 0.0564], ["Se", 0.4867, 0.6703, 0.9979], ["Se", 0.4877, 0.6701, 0.1136], ["W", 0.6537, 0.1693, 0.0559], ["Se", 0.3207, 0.8366, 0.9979], ["Se", 0.3214, 0.8372, 0.1141], ["W", 0.8208, 0.5039, 0.0556], ["Se", 0.4872, 0.1696, 0.9981], ["Se", 0.4876, 0.1708, 0.1135], ["W", 0.9875, 0.8367, 0.056], ["Se", 0.654, 0.5035, 0.9977], ["Se", 0.6529, 0.5046, 0.1123], ["W", 0.9874, 0.3373, 0.0562], ["Se", 0.6537, 0.0027, 0.9981], ["Se", 0.6531, 0.0031, 0.114], ["Si", 0.7202, 0.7945, 0.8255], ["N", 0.2194, 0.5459, 0.7501], ["Si", 0.7979, 0.6143, 0.3278], ["Sc", 0.8927, 0.9291, 0.3368], ["O", 0.7425, 0.5585, 0.2749], ["Si", 0.9947, 0.9694, 0.726], ["O", 0.4294, 0.7501, 0.3332], ["O", 0.4181, 0.2783, 0.5725], ["Si", 0.1865, 0.159, 0.4119], ["Sc", 0.3063, 0.3588, 0.539], ["O", 0.9455, 0.5864, 0.4414], ["O", 0.0386, 0.6907, 0.5245], ["O", 0.4714, 0.3119, 0.4777], ["O", 0.7817, 0.9565, 0.839], ["O", 0.017, 0.4554, 0.3924], ["O", 0.2846, 0.5596, 0.4028], ["Sc", 0.6819, 0.2794, 0.343], ["O", 0.3477, 0.2767, 0.6584], ["O", 0.579, 0.2884, 0.6383], ["Si", 0.7742, 0.6156, 0.5578], ["N", 0.919, 0.1076, 0.6162], ["O", 0.4515, 0.543, 0.7783], ["O", 0.7258, 0.0888, 0.4498], ["Sc", 0.5857, 0.3579, 0.5329], ["O", 0.6253, 0.2862, 0.2819], ["O", 0.7865, 0.4785, 0.5606], ["O", 0.3304, 0.8781, 0.8698], ["O", 0.9974, 0.553, 0.7275], ["O", 0.4255, 0.4482, 0.3309], ["Sc", 0.3963, 0.908, 0.4759], ["O", 0.0884, 0.0097, 0.6122], ["O", 0.6895, 0.2597, 0.5103], ["O", 0.3864, 0.8483, 0.6217], ["O", 0.0407, 0.3636, 0.5899], ["O", 0.2332, 0.3145, 0.4191], ["Si", 0.7768, 0.1102, 0.6336], ["Si", 0.999, 0.0429, 0.6465], ["Si", 0.0474, 0.8733, 0.583], ["N", 0.1272, 0.3414, 0.3316], ["O", 0.5345, 0.8456, 0.4251], ["O", 0.9769, 0.0773, 0.2913], ["Si", 0.2885, 0.9045, 0.6347], ["O", 0.0771, 0.8948, 0.7413], ["Si", 0.896, 0.0833, 0.8074], ["O", 0.1572, 0.5277, 0.6596], ["O", 0.0981, 0.4483, 0.8335], ["Si", 0.834, 0.2215, 0.7275], ["Si", 0.6804, 0.9796, 0.4076], ["O", 0.1003, 0.102, 0.3641], ["Si", 0.4214, 0.2219, 0.6238], ["Si", 0.8815, 0.4701, 0.4016], ["N", 0.0908, 0.1161, 0.6948], ["O", 0.1949, 0.6189, 0.5733], ["O", 0.2505, 0.2311, 0.2854], ["O", 0.2985, 0.9294, 0.7822], ["O", 0.1383, 0.6898, 0.8133], ["O", 0.6713, 0.6092, 0.3566], ["O", 0.707, 0.8628, 0.295], ["O", 0.8292, 0.1601, 0.7791], ["O", 0.2437, 0.7031, 0.4836], ["O", 0.7707, 0.0971, 0.69], ["Si", 0.6426, 0.411, 0.2518], ["Sc", 0.177, 0.6399, 0.4194], ["O", 0.0367, 0.8304, 0.4503], ["Sc", 0.2965, 0.5461, 0.3206], ["Si", 0.465, 0.2368, 0.428], ["O", 0.3139, 0.1343, 0.4093], ["O", 0.3154, 0.8301, 0.3991], ["Si", 0.3368, 0.4995, 0.7362], ["O", 0.3038, 0.4686, 0.5972], ["Si", 0.835, 0.4897, 0.7192], ["O", 0.7957, 0.9552, 0.3898], ["O", 0.5248, 0.1312, 0.4422], ["Si", 0.8135, 0.7514, 0.6469], ["O", 0.3457, 0.6596, 0.8298], ["O", 0.707, 0.4107, 0.2011], ["Si", 0.9943, 0.2079, 0.5681], ["O", 0.0922, 0.5332, 0.3098], ["Si", 0.4258, 0.5758, 0.8318], ["Si", 0.6838, 0.2013, 0.4589], ["O", 0.1113, 0.0808, 0.4591], ["Si", 0.1307, 0.6168, 0.5232], ["O", 0.3206, 0.4795, 0.4897], ["N", 0.8302, 0.4986, 0.3523], ["N", 0.6691, 0.6315, 0.6623], ["Si", 0.4543, 0.8494, 0.3756], ["O", 0.0334, 0.1955, 0.8345], ["O", 0.4335, 0.5675, 0.6927], ["Si", 0.3739, 0.385, 0.277], ["O", 0.4832, 0.5182, 0.418], ["O", 0.3106, 0.1228, 0.7301], ["Si", 0.331, 0.4705, 0.4345], ["O", 0.5349, 0.7513, 0.5921], ["O", 0.695, 0.7727, 0.7708], ["N", 0.894, 0.8943, 0.6775], ["Si", 0.5096, 0.8761, 0.586], ["O", 0.8734, 0.1864, 0.5354], ["O", 0.7614, 0.5529, 0.7479], ["O", 0.3593, 0.0633, 0.6226], ["Si", 0.2199, 0.8496, 0.8297], ["O", 0.328, 0.4905, 0.2606], ["Si", 0.9515, 0.6945, 0.4797], ["O", 0.4917, 0.3913, 0.2447], ["O", 0.9414, 0.0054, 0.7716], ["Sc", 0.506, 0.5915, 0.6221], ["Si", 0.0087, 0.3811, 0.339], ["O", 0.81, 0.6631, 0.5026], ["Si", 0.1322, 0.9639, 0.4824], ["O", 0.6102, 0.5465, 0.5631], ["Si", 0.2404, 0.9588, 0.7358], ["N", 0.7515, 0.3101, 0.7164], ["O", 0.82, 0.4955, 0.6613], ["O", 0.1244, 0.3302, 0.9117], ["O", 0.1205, 0.8977, 0.8502], ["O", 0.8535, 0.2741, 0.3326], ["Sc", 0.8719, 0.3547, 0.5473], ["O", 0.0521, 0.9252, 0.5313], ["N", 0.8789, 0.75, 0.5943], ["O", 0.9932, 0.3242, 0.7141], ["O", 0.48, 0.9096, 0.5345], ["O", 0.7702, 0.3255, 0.4236], ["Sc", 0.6283, 0.6156, 0.7311], ["O", 0.589, 0.0066, 0.3657], ["O", 0.0273, 0.4667, 0.5062], ["Si", 0.2566, 0.2147, 0.7051], ["Si", 0.089, 0.4876, 0.711], ["O", 0.2783, 0.9809, 0.4896], ["Si", 0.1949, 0.5881, 0.8057], ["O", 0.2706, 0.337, 0.7366], ["O", 0.6415, 0.0076, 0.6082], ["O", 0.1264, 0.2136, 0.5485], ["O", 0.7896, 0.2617, 0.6227], ["O", 0.5753, 0.6799, 0.8525], ["Si", 0.1412, 0.3446, 0.856], ["O", 0.8359, 0.759, 0.8436], ["Si", 0.1122, 0.1944, 0.3147], ["N", 0.5528, 0.3369, 0.3837], ["Si", 0.537, 0.4732, 0.373], ["O", 0.3101, 0.4241, 0.8504], ["O", 0.2624, 0.8894, 0.6903], ["O", 0.15, 0.8276, 0.6043], ["Si", 0.7268, 0.3313, 0.6575], ["Si", 0.1798, 0.4971, 0.6063], ["O", 0.914, 0.7697, 0.3277], ["H", 0.6146, 0.8173, 0.307], ["H", 0.7816, 0.4976, 0.1928], ["H", 0.7194, 0.9406, 0.2778], ["H", 0.0473, 0.586, 0.3089], ["H", 0.043, 0.2555, 0.9242], ["H", 0.3849, 0.8368, 0.8644], ["H", 0.0239, 0.8527, 0.8444], ["H", 0.8246, 0.6763, 0.8304]]}, "structure_after_r2scan": {"lattice_angstrom": [[11.424, 0.0, 0.0], [-5.712, 9.894, 0.0], [0.0, 0.0, 28.775]], "sites_fractional": [["W", 0.1078, 0.6536, 0.0536], ["Se", 0.7744, 0.3198, 0.9947], ["Se", 0.7745, 0.3189, 0.1106], ["W", 0.2743, 0.9864, 0.0532], ["Se", 0.9412, 0.6534, 0.9953], ["Se", 0.9399, 0.6529, 0.1112], ["W", 0.1087, 0.1531, 0.0532], ["Se", 0.7745, 0.8198, 0.9946], ["Se", 0.7734, 0.8193, 0.111], ["W", 0.2742, 0.4863, 0.0532], ["Se", 0.9404, 0.152, 0.9957], ["Se", 0.9407, 0.1529, 0.1108], ["W", 0.4405, 0.8195, 0.053], ["Se", 0.1084, 0.4889, 0.9955], ["Se", 0.1075, 0.4861, 0.1114], ["W", 0.4414, 0.3197, 0.0533], ["Se", 0.108, 0.9864, 0.995], ["Se", 0.1077, 0.9865, 0.1113], ["W", 0.6074, 0.6534, 0.0525], ["Se", 0.2761, 0.3199, 0.9956], ["Se", 0.2747, 0.3198, 0.1114], ["W", 0.7731, 0.9852, 0.0529], ["Se", 0.4399, 0.6526, 0.9947], ["Se", 0.4412, 0.6531, 0.111], ["W", 0.6078, 0.1528, 0.0528], ["Se", 0.2735, 0.8196, 0.9952], ["Se", 0.2749, 0.8203, 0.1114], ["W", 0.7737, 0.4858, 0.053], ["Se", 0.4407, 0.1528, 0.995], ["Se", 0.4418, 0.1532, 0.1113], ["W", 0.9407, 0.8203, 0.0531], ["Se", 0.6073, 0.486, 0.9948], ["Se", 0.6071, 0.4875, 0.1107], ["W", 0.9413, 0.3206, 0.0529], ["Se", 0.6068, 0.9857, 0.9948], ["Se", 0.6073, 0.9862, 0.111], ["Si", 0.7294, 0.7982, 0.8305], ["N", 0.2288, 0.5466, 0.7499], ["Si", 0.8099, 0.6217, 0.3299], ["Sc", 0.9042, 0.9364, 0.3373], ["O", 0.7537, 0.5702, 0.277], ["Si", 0.0071, 0.975, 0.726], ["O", 0.4425, 0.7569, 0.3334], ["O", 0.4254, 0.2771, 0.5726], ["Si", 0.1956, 0.1654, 0.4135], ["Sc", 0.323, 0.3632, 0.5368], ["O", 0.9516, 0.5864, 0.4436], ["O", 0.0505, 0.6919, 0.5259], ["O", 0.4816, 0.3175, 0.4804], ["O", 0.7902, 0.9628, 0.8384], ["O", 0.0271, 0.4595, 0.394], ["O", 0.2947, 0.5669, 0.4033], ["Sc", 0.6936, 0.2848, 0.3427], ["O", 0.3658, 0.2815, 0.6598], ["O", 0.5948, 0.2927, 0.6337], ["Si", 0.7873, 0.6183, 0.5592], ["N", 0.935, 0.1116, 0.6145], ["O", 0.4622, 0.5516, 0.7802], ["O", 0.7326, 0.0899, 0.4514], ["Sc", 0.5987, 0.3587, 0.5356], ["O", 0.6448, 0.3004, 0.2817], ["O", 0.8012, 0.4821, 0.5607], ["O", 0.3197, 0.8771, 0.8721], ["O", 0.0074, 0.5529, 0.7257], ["O", 0.438, 0.4547, 0.332], ["Sc", 0.4084, 0.9133, 0.4759], ["O", 0.1047, 0.0136, 0.6128], ["O", 0.7026, 0.2645, 0.5106], ["O", 0.4015, 0.8514, 0.6222], ["O", 0.0556, 0.3667, 0.5886], ["O", 0.2388, 0.3196, 0.4226], ["Si", 0.7918, 0.1119, 0.6319], ["Si", 0.0152, 0.0493, 0.6462], ["Si", 0.0611, 0.8758, 0.584], ["N", 0.1393, 0.3481, 0.3326], ["O", 0.5459, 0.8478, 0.4249], ["O", 0.9904, 0.0839, 0.2918], ["Si", 0.3025, 0.9062, 0.6355], ["O", 0.0876, 0.8974, 0.7394], ["Si", 0.9058, 0.087, 0.8068], ["O", 0.1711, 0.5293, 0.6588], ["O", 0.1035, 0.4508, 0.8329], ["Si", 0.8457, 0.222, 0.7257], ["Si", 0.6916, 0.9835, 0.4085], ["O", 0.1117, 0.1097, 0.3652], ["Si", 0.4336, 0.224, 0.6238], ["Si", 0.8911, 0.4735, 0.4027], ["N", 0.1059, 0.1224, 0.6948], ["O", 0.2114, 0.6222, 0.5724], ["O", 0.2637, 0.2376, 0.2869], ["O", 0.3064, 0.9294, 0.7827], ["O", 0.1414, 0.6894, 0.8115], ["O", 0.684, 0.6158, 0.3594], ["O", 0.719, 0.8662, 0.2956], ["O", 0.839, 0.1624, 0.7776], ["O", 0.2545, 0.7099, 0.4825], ["O", 0.7848, 0.0975, 0.6883], ["Si", 0.6585, 0.425, 0.2518], ["Sc", 0.1868, 0.6483, 0.4181], ["O", 0.0511, 0.8315, 0.4514], ["Sc", 0.3084, 0.5531, 0.3209], ["Si", 0.4766, 0.2448, 0.4298], ["O", 0.3251, 0.1445, 0.411], ["O", 0.3291, 0.8386, 0.3994], ["Si", 0.349, 0.5028, 0.7375], ["O", 0.3177, 0.4691, 0.5969], ["Si", 0.8451, 0.4889, 0.7175], ["O", 0.8091, 0.9624, 0.3909], ["O", 0.5342, 0.137, 0.4433], ["Si", 0.8253, 0.7584, 0.6477], ["O", 0.3512, 0.6645, 0.8297], ["O", 0.7227, 0.43, 0.2012], ["Si", 0.0101, 0.2116, 0.5662], ["O", 0.1061, 0.5415, 0.3126], ["Si", 0.4316, 0.5815, 0.8337], ["Si", 0.6934, 0.2045, 0.4592], ["O", 0.1183, 0.0806, 0.4595], ["Si", 0.1454, 0.6208, 0.5226], ["O", 0.3319, 0.4909, 0.4907], ["N", 0.8431, 0.5053, 0.3533], ["N", 0.6827, 0.6386, 0.6644], ["Si", 0.4668, 0.8557, 0.3758], ["O", 0.043, 0.1997, 0.8332], ["O", 0.4449, 0.5681, 0.6936], ["Si", 0.3871, 0.3915, 0.278], ["O", 0.4908, 0.5214, 0.4192], ["O", 0.3224, 0.1237, 0.7306], ["Si", 0.3396, 0.4777, 0.4355], ["O", 0.5454, 0.7501, 0.5921], ["O", 0.7168, 0.7687, 0.7759], ["N", 0.907, 0.9024, 0.6773], ["Si", 0.5221, 0.8764, 0.5857], ["O", 0.8886, 0.1909, 0.534], ["O", 0.7682, 0.5472, 0.7463], ["O", 0.3736, 0.0657, 0.6242], ["Si", 0.2187, 0.8482, 0.8288], ["O", 0.3403, 0.4962, 0.2616], ["Si", 0.9629, 0.6969, 0.4815], ["O", 0.505, 0.3986, 0.2461], ["O", 0.9534, 0.0098, 0.7715], ["Sc", 0.5176, 0.5918, 0.6238], ["Si", 0.0203, 0.3867, 0.3406], ["O", 0.8225, 0.6692, 0.5044], ["Si", 0.1438, 0.967, 0.4831], ["O", 0.6231, 0.5464, 0.5657], ["Si", 0.2508, 0.9596, 0.736], ["N", 0.7633, 0.3099, 0.7136], ["O", 0.8318, 0.4972, 0.6595], ["O", 0.1206, 0.3301, 0.9116], ["O", 0.1165, 0.8989, 0.8433], ["O", 0.8653, 0.2792, 0.3338], ["Sc", 0.8877, 0.3592, 0.5463], ["O", 0.0638, 0.9264, 0.5321], ["N", 0.8921, 0.7532, 0.5958], ["O", 0.0052, 0.3252, 0.7126], ["O", 0.4911, 0.9113, 0.5345], ["O", 0.7805, 0.3265, 0.4234], ["Sc", 0.641, 0.6166, 0.7339], ["O", 0.6017, 0.013, 0.3668], ["O", 0.043, 0.4708, 0.5053], ["Si", 0.2716, 0.2187, 0.706], ["Si", 0.1007, 0.4888, 0.7099], ["O", 0.2913, 0.9876, 0.4904], ["Si", 0.201, 0.59, 0.8053], ["O", 0.2889, 0.3408, 0.7384], ["O", 0.657, 0.0077, 0.6067], ["O", 0.143, 0.2184, 0.5469], ["O", 0.8033, 0.2629, 0.6207], ["O", 0.5802, 0.6856, 0.8549], ["Si", 0.1459, 0.3479, 0.8566], ["O", 0.8394, 0.769, 0.8574], ["Si", 0.1249, 0.2013, 0.3156], ["N", 0.5659, 0.3443, 0.3856], ["Si", 0.5481, 0.4793, 0.3745], ["O", 0.3156, 0.4297, 0.8519], ["O", 0.276, 0.89, 0.691], ["O", 0.1642, 0.8302, 0.6049], ["Si", 0.7406, 0.3332, 0.655], ["Si", 0.1948, 0.4996, 0.6054], ["O", 0.927, 0.7773, 0.3304], ["H", 0.6255, 0.8226, 0.3067], ["H", 0.7911, 0.5174, 0.1904], ["H", 0.7304, 0.9348, 0.2736], ["H", 0.06, 0.5926, 0.3095], ["H", 0.0398, 0.2522, 0.9232], ["H", 0.3828, 0.8452, 0.8691], ["H", 0.019, 0.8439, 0.8459], ["H", 0.8046, 0.6787, 0.8691]]}, "definitions": "The barrier for holes is the channel's valence edge less the insulator's, and that for electrons is the insulator's conduction edge less the channel's. By our own rule, the glass's valence edge passes over one filled level for every 20 anions, which in oxides usually puts it 0.2 to 0.7 eV under the highest, and with nitrogen can put it further. Its conduction edge passes over up to as many empty levels that are spread over fewer than ten atoms.", "run_times": ["r²SCAN and HSE06 on the channel in our DFT code, 2 runs (3 to 12 atoms): 24 to 45 s each on 16 vCPUs (AMD EPYC, Intel Xeon).", "melt, quench and vibrations of the glass with PET-MAD, 6 runs (115 atoms): 2,435 to 3,350 s each on 4 vCPUs (AMD EPYC).", "r²SCAN relaxation of the glass in our DFT code, 6 runs (115 atoms): 192 to 335 s each on 16 vCPUs (AMD EPYC, Intel Xeon).", "levels of the glass in our DFT code, once with HSE06 and twice with dielectric-dependent PBE0, 6 runs (115 atoms): 290 to 438 s each on 16 vCPUs (AMD EPYC, Intel Xeon).", "melt and quench of the film with PET-MAD, 16 runs (152 atoms): 2,594 to 3,321 s each on 4 vCPUs (AMD EPYC).", "relaxation of the sheet on the film with PET-MAD and D3, 16 runs (188 atoms): 354 to 867 s each on 4 vCPUs (AMD EPYC, Intel Xeon).", "r²SCAN+rVV10 relaxation of the stack in our DFT code, 16 runs (188 atoms): 85 to 270 s each on 16 vCPUs (AMD EPYC, Intel Xeon)."]}